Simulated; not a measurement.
{"formula": "Cu2HgGeTeSe3", "space_group": "Cm", "property": "effective masses", "method": {"name": "HSE06 with spin–orbit coupling and without phonons, as the bare bands' conductivity masses, averaged over each edge's carriers at 300 K", "program": "dft"}, "notes": ["Coordinates of k are in the reciprocal axes of the conventional cell.", "The remaining notes are on the crystal's structure and ground state.", "r²SCAN+rVV10 puts Cu's and Ag's filled d levels too high, so such a compound's gap is typically 0.6 to 1.1 eV too narrow, and can close."], "caution": "Some of these results are doubtful; see the notes after them.", "values": {"electron_mass_mₑ": 0.073, "electron_mass_in_the_lightest_direction_mₑ": 0.067, "electron_mass_in_the_heaviest_direction_mₑ": 0.077, "electron_density_of_states_mass_mₑ": 0.062, "effective_density_of_conduction_states_at_300_K_per_cm3": 3.9e+17, "hole_mass_mₑ": 0.49, "hole_mass_in_the_lightest_direction_mₑ": 0.37, "hole_mass_in_the_heaviest_direction_mₑ": 1.0, "hole_density_of_states_mass_mₑ": 0.43, "effective_density_of_valence_states_at_300_K_per_cm3": 7.1e+18}, "structure": {"cell": {"a": 8.31, "b": 8.282, "c": 6.941, "beta": 126.05}, "sites": [["Cu", "4b", 0, 0.236, 0], ["Hg", "2a", 0.49, 0, 0.483], ["Ge", "2a", 0.9752, 0, 0.4796], ["Te", "2a", 0.3611, 0, 0.7716], ["Se", "2a", 0.8885, 0, 0.7549], ["Se", "4b", 0.3536, 0.2706, 0.2137]], "relaxed_in": "r²SCAN+rVV10", "starting_structure": "a calculated one from the Open Quantum Materials Database"}, "ground_state": {"method": "r²SCAN+rVV10", "program": "dft", "energy_above_hull_meV_per_atom": 25, "magnetic_order": "none"}, "notes_on_the_results": {"notes": ["Electrons at 300 K, from the DFT code's levels in HSE06, with spin–orbit coupling. The sums are on a k-mesh of 145,728 points, which is filled where there are carriers. HSE06's levels were found at 439 distinct points, and give a gap of 0.34 eV. The electrons lie in one valley at Γ. Another minimum is 0.15 eV further from the gap, in one valley at the zone-boundary point k = (0, 1, 0).", "Over all their valleys, the conductivity mass is 0.067 mₑ at 12° from the normal to the ab plane, 0.076 along b and 0.077 at 12° from a, with a harmonic mean of 0.073. The density-of-states mass is 0.062 mₑ, and so the complexity factor is 0.8, which is that mass over the conductivity mass's harmonic mean in all three directions, both unrounded, to the power 3/2. Among the calculated states within 0.1 eV of the edge and the valleys within 0.2 eV, the next band lies at least 1.80 eV higher at the same wavevector.", "HSE06 can misplace one valley against another by 0.1 eV. The assured values, the least that are left with any one moved that far, though none beyond 0.2 eV is moved towards the edge, are 0.061 mₑ for the density-of-states mass and 0.8 for the complexity factor. With such a move either way, of the farther valleys too, or with none, the conductivity mass is estimated at 0.066 to 0.096 mₑ in whichever direction is then lightest, and 0.076 to 0.11 in the heaviest.", "By our limits, HSE06 was made self-consistent on a thinned k-mesh here. In our tests such a mesh left light masses up to 7% off where the direct gap was under 0.8 eV.", "The least direct gap is only 0.34 eV. Light masses often go nearly as that gap, and then share HSE06's error in it. Their mean at 300 K can be well above the mass at the edge itself.", "Holes at 300 K, from the DFT code's levels in HSE06, with spin–orbit coupling. The sums are on a k-mesh of 32,256 points, which is filled where there are carriers. HSE06's levels were found at 633 distinct points, and give a gap of 0.34 eV. The holes lie in one valley at Γ.", "Over all their valleys, the conductivity mass is 0.37 mₑ at 26° from the normal to the bc plane, 0.41 along b and 1.02 at 26° from c, with a harmonic mean of 0.49. The density-of-states mass is 0.43 mₑ, and so the complexity factor is 0.8, which is that mass over the conductivity mass's harmonic mean in all three directions, both unrounded, to the power 3/2. Among the calculated states within 0.1 eV of the edge, the next band lies at least 0.07 eV lower at the same wavevector.", "These values aren't quite converged: between two k-meshes the masses differ by up to 5%, and the complexity factors by up to 7%."], "on_the_method": {"known_error": "We have no test on so narrow a gap, and in our tests on 15 crystals without moments and with gaps over 1 eV, HSE06's electron masses were typically 10% from the measured ones, while holes' are less sure."}}, "run_times": {"this_property": ["HSE06 single point with band energies, 2 runs (8 atoms, 75 k-points): 39 s (bands at 3 k-points) and 40 s (bands at 5 k-points) on 16 vCPUs (AMD EPYC).", "HSE06 single point (8 atoms, 75 k-points): 61 s on 16 vCPUs (AMD EPYC).", "r²SCAN single point with band energies, 2 runs (8 atoms, 32 k-points, bands at 88 k-points): 22 to 23 s each on 4 vCPUs (AMD EPYC).", "HSE06+SOC single point with band energies, 125 runs (8 atoms, 36 k-points): from 2.8 min (bands at 9 k-points) to 13 min (bands at 10 k-points) on 16 vCPUs (AMD EPYC), summing to 10 h.", "Together these used 165 vCPU-hours."]}}